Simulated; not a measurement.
{"formula": "VSi2", "space_group": "P6_422", "property": "a calculation that gave no result", "of": "the elastic constants, and the bulk, shear and Young's moduli, in HSE06", "method": {"name": "small strains in HSE06, starting from the crystal as relaxed in HSE06+D3", "program": "dft", "in_general": "The crystal is relaxed in HSE06, with D3 dispersion if its ground state is in HSE06+D3 or has layers, chains or molecules, and strained slightly along each independent direction, in its magnetic order. Each cell's atoms are relaxed on a coarse k-mesh, and r²SCAN's change of stress on a fine one corrects for that, except in magnetic, correlated or nearly gapless insulators. The moduli are Hill's means at 0 K. The DFT code relaxes the crystal and each strained cell's atoms, and gives the stresses. Our own scripts combine them and fit the constants."}, "notes": ["Its times may leave out other runs that it had begun."], "structure": {"cell": {"a": 4.439, "c": 6.226}, "sites": [["V", "3c", 0.5, 0, 0], ["Si", "6i", 0.1637, 0.3274, 0]], "relaxed_in": "HSE06+D3", "starting_structure": "a measured one from the Crystallography Open Database"}, "notes_on_the_results": {"notes": ["The electrons did not reach self-consistency."]}, "run_times": {"this_calculation": ["r²SCAN+rVV10 relaxation in a fixed cell for the elastic constants, 4 runs (9 atoms, 1,521 k-points, spin-polarised, 3 steps): 37 to 72 s each on 16 vCPUs, summing to 4.0 min.", "r²SCAN+rVV10 relaxation in a fixed cell for the elastic constants, with its SCF unconverged, 4 runs (9 atoms, 1,521 k-points, spin-polarised): 98 s to 4.1 min each on 16 vCPUs (AMD EPYC), summing to 11 min.", "Together these used 3.9 vCPU-hours."]}}